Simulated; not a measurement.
{"formula": "BaCa4Cu2N4", "space_group": "P4/ncc", "property": "electric field gradients and quadrupole couplings", "method": {"name": "r²SCAN", "program": "dft", "known_error": "In our tests on 74 crystals, 83 quadrupole couplings of various elements lay typically 10% from the measured ones, and within 25% four times in five, though small ones can be far off."}, "notes": ["The gradients are for atoms at rest. Vzz is the tensor's principal value of largest size. A coupling is the size of eQVzz/h, for the isotope's tabulated quadrupole moment Q (Stone, IAEA, INDC(NDS)-0833, 2021)."], "caution": "The crystal's structure or ground state is in some doubt; see the notes after the results.", "values": {"sites": {"Ba": {"Vzz_1e21_V_per_m2": 26.9, "asymmetry": 0.0, "isotope": "137Ba", "quadrupole_coupling_size_MHz": 154, "highest_NQR_line_MHz": 76.9}, "Ca": {"Vzz_1e21_V_per_m2": -4.74, "asymmetry": 0.35, "isotope": "43Ca", "quadrupole_coupling_size_MHz": 4.68, "highest_NQR_line_MHz": 0.99}, "Cu": {"Vzz_1e21_V_per_m2": -13.6, "asymmetry": 0.17, "Vzz_axis": "towards a neighbouring N", "isotope": "63Cu", "quadrupole_coupling_size_MHz": 72.5, "highest_NQR_line_MHz": 36.4}, "N": {"Vzz_1e21_V_per_m2": -2.33, "asymmetry": 0.64, "isotope": "14N", "quadrupole_coupling_size_MHz": 1.15, "highest_NQR_line_MHz": 1.05}}}, "structure": {"origin_choice": 2, "cell": {"a": 8.228, "c": 12.42}, "sites": [["Ba", "4c", 0.25, 0.25, 0.1555], ["Ca", "16g", 0.0839, 0.6306, 0.0877], ["Cu", "8f", 0.097, 0.903, 0.25], ["N", "16g", 0.0693, 0.6245, 0.8963]], "relaxed_in": "r²SCAN", "starting_structure": "a measured one from the Crystallography Open Database"}, "ground_state": {"method": "r²SCAN", "program": "dft", "energy_above_hull_meV_per_atom": 0, "magnetic_order": "none"}, "notes_on_the_results": {"notes": ["By Löwdin's projections, Cu's d orbitals hold 9.57 electrons, and dxy + dx²−y² − (dxz + dyz)/2 − dz² is +0.29, with z along the axis of Vzz. These counts move charge from anions to cations, so they compare only between sites with like neighbours, and to about 0.03 electron. A positive imbalance makes Vzz more positive, but uneven p orbitals, which aren't counted, often outweigh it.", "The remaining notes are on the crystal's structure and ground state.", "In r²SCAN, a gap as narrow as this crystal's is often half the real one, or less."]}, "run_times": {"this_property": ["r²SCAN single point with electric field gradients (44 atoms, 75 k-points): 17 s on 16 vCPUs (AMD EPYC).", "r²SCAN single point (44 atoms, 75 k-points): 24 s on 16 vCPUs (AMD EPYC).", "Together these used 11 vCPU-minutes."]}}